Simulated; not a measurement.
{"formula": "YTe2Se", "space_group": "Cmcm", "property": "plasma frequency and Fermi velocity", "method": {"name": "r²SCAN+rVV10", "program": "The DFT code and BoltzTraP2 26.3.1", "known_error": "In our tests on 28 metals, its plasma frequencies missed the measured ones by 13% in the median and were mostly too high, most of all in the magnets Fe and FeSn, at 1.7 and 2.6 times the measured."}, "notes": ["BoltzTraP2 interpolated the bands from 468 irreducible k-points. The sums over the Fermi surface are at 300 K, without spin–orbit coupling. The plasma frequency is Drude's, unscreened. All electrons are taken to have one mean free path λ, which isn't calculated. Correlations that make electrons heavier are left out."], "values": {"plasma_frequency_eV": 6.63, "rms_fermi_velocity_1e5_m_per_s": 17.3, "resistivity_times_mean_free_path_1e-16_ohm_m2": 19.4, "lowest_plasma_frequency_eV": 0.41, "highest_plasma_frequency_eV": 8.31, "resistivity_times_mean_free_path_along_best_axis_1e-16_ohm_m2": 12.4, "resistivity_times_mean_free_path_along_worst_axis_1e-16_ohm_m2": null}, "structure": {"cell": {"a": 4.181, "b": 24.848, "c": 4.287}, "sites": [["Y", "4c", 0, 0.1787, 0.25], ["Te", "4c", 0, 0.5752, 0.25], ["Te", "4c", 0, 0.9248, 0.25], ["Se", "4c", 0, 0.2942, 0.25]], "relaxed_in": "r²SCAN+rVV10", "starting_structure": "a calculated one from the Alexandria database"}, "ground_state": {"method": "r²SCAN+rVV10", "program": "dft", "energy_above_hull_meV_per_atom": 28, "magnetic_order": "none"}, "notes_on_the_results": {"notes": ["The plasma frequency is 8.31 eV along c, 7.92 along a and 0.41 along b, with a root mean square of 6.63. On their own k-mesh, these sums have 0.16 states per eV and atom at the Fermi level.", "The resistivity times λ is 12.4 × 10⁻¹⁶ Ω m² along c, 13.5 along a and 4500 along b, with a harmonic mean of 19.4. A product of over 999 isn't given as a value, since it is only rough, and the k-mesh's noise can make it far too low."]}, "run_times": {"this_property": ["r²SCAN+rVV10 single point with band energies, 5 runs (8 atoms, 200 k-points): from 9 s (bands at 85 k-points) to 22 s (bands at 320 k-points) on 16 vCPUs (AMD EPYC), summing to 82 s.", "BoltzTraP2, band interpolation and Boltzmann transport, 3 runs (8 atoms, 4 bands): from 10 s (85 irreducible k-points) to 13 s (468 irreducible k-points) on 4 vCPUs (AMD EPYC), summing to 33 s.", "Together these used 24 vCPU-minutes."]}}